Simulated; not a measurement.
{"formula": "Sr6UO8", "space_group": "Fm-3m", "property": "effective masses", "method": {"name": "r²SCAN+U without spin–orbit coupling or phonons, as the bare bands' conductivity masses, averaged over each edge's carriers at 300 K", "program": "The DFT code and BoltzTraP2 26.3.1"}, "notes": ["The distance to the next band is the least at one k-point, among the states within 0.1 eV of the edge.", "A density-of-states mass is that of one band with both spins which would hold as many carriers.", "The moments are held in their order, which a real crystal may have lost at 300 K. Another order, even of nearly the same energy, can halve or double a heavy mass.", "These masses can depend strongly on the U, and with the same U two codes differed by a quarter in one of our tests. Real carriers in such a crystal may hop as small polarons, which are left out.", "In reality an actinide's 5f bands are much changed by spin–orbit coupling and by correlation, which are left out, so the figures for any edge that is made of them are only a rough guide.", "The remaining notes are on the crystal's structure and ground state.", "The ground state's moments on uranium are the spins alone, without the orbital moments that spin–orbit coupling brings. The real moments on uranium, and their order, may be quite different, or they may vanish.", "In our tests on UO₂, CeO₂ and CeF₃, the gap in r²SCAN+U was about 1 to 3 eV too narrow (against the measured gaps in Chen and Kaltsoyannis, J. Phys. Chem. C 126, 11426, 2022; Lukens et al., Chemical Science, 2023; and Itoh et al., Journal of Luminescence, 2009).", "With spin–orbit coupling a gap in r²SCAN+U is usually too narrow, so it needn't be nearer the real one than the gap without.", "r²SCAN+U can choose the wrong magnetic order, or give one to a crystal that really has none."], "caution": "Some of these results are doubtful; see the notes after them.", "structure": {"cell": {"a": 10.291}, "sites": [["Sr", "24d", 0, 0.25, 0.25], ["U", "4a", 0, 0, 0], ["O", "8c", 0.25, 0.25, 0.25], ["O", "24e", 0.2199, 0, 0]], "relaxed_in": "r²SCAN+U (U = 1 eV on uranium)", "starting_structure": "a calculated one from the Alexandria database"}, "values": {"electron_mass_mₑ": 0.75, "electron_density_of_states_mass_mₑ": 0.73, "effective_density_of_conduction_states_at_300_K_per_cm3": 1.6e+19, "conduction_bottom_at": "Γ", "distance_to_the_next_conduction_band_of_its_spin_eV": 0.0, "distance_to_the_conduction_bottom_of_the_other_spin_eV": 0.07, "hole_mass_mₑ": 15, "hole_density_of_states_mass_mₑ": 4.8, "effective_density_of_valence_states_at_300_K_per_cm3": 2.6e+20, "valence_top_at": "Γ", "distance_to_the_next_valence_band_of_its_spin_eV": 0.39, "distance_to_the_valence_top_of_the_other_spin_eV": "over 3"}, "ground_state": {"method": "r²SCAN+U", "program": "dft", "energy_above_hull_meV_per_atom": 42, "magnetic_order": "ferromagnetic", "kind_of_order_is_decided_in_this_method": false}, "notes_on_the_results": {"notes": ["Holes, whose edge lies at Γ: 15.0 mₑ in all directions. Their density-of-states mass, that of one band with both spins which would hold as many carriers as all their valleys do, is 4.75 mₑ. At the edge's own wavevector, the next band of its spin lies 0.41 eV lower. Among the states within 0.1 eV of the edge, that vertical distance falls to about 0.39 eV. The other spin's edge lies about 3.03 eV lower.", "The remaining notes are on the crystal's structure and ground state.", "The magnetic order is undecided, since the lowest states are too close to rank with confidence. The spins lie 7.3 Å or more apart and hardly couple, so they would be paramagnetic at all but the lowest temperatures.", "The gap depends on the order: in r²SCAN+U and on the same k-points, another state, with opposed spins and no net moment, has a gap that is 0.08 eV wider.", "An order of the f orbitals strains the crystal by up to 0.3%, which is averaged out in the structure that is given."], "on_the_method": {"known_error": "We have no test on magnets or on bands as narrow as its holes', whose masses depend strongly on the functional and the U, and whose real carriers often hop as small polarons."}}, "run_times": {"this_property": ["r²SCAN+U single point with band energies, 6 runs (15 atoms, 196 k-points, spin-polarised): from 21 s (bands at 14 k-points) to 84 s (bands at 320 k-points) on 16 vCPUs, summing to 4.2 min.", "BoltzTraP2, band interpolation and Boltzmann transport (15 atoms, 10 bands, 203 irreducible k-points): 16 s on 4 vCPUs (Intel Xeon).", "Together these used 69 vCPU-minutes."]}}